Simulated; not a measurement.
{"formula": "Li4GeRuO6", "space_group": "C2", "property": "magnetic ground state among collinear orders", "method": {"name": "r²SCAN", "program": "dft", "known_error": "On insulators without a U in our tests, it told rightly whether a magnet has a net moment or is an antiferromagnet in 124 of 135, missed measured ordered moments by 0.4 μB on average, and gave an order to 9 of 22 that really have none. Its competing phases and elements may have used any of our builds. Put on one zero, their energies agreed within 0.13 meV per atom in nine of ten, but about one magnetic run in fifty ended in another state."}, "notes": ["The moments are spins alone, and a site's is that within a sphere whose radius is about 0.4 of its atom's shortest bond. That holds only a third to three quarters of a 4d or 5d ion's spin.", "A label such as O1 counts that element's sites, in the structure's order."], "caution": "Some of these results are doubtful; see the notes after them.", "values": {"magnetic_order": "ferromagnetic", "kind_of_order_is_decided_in_this_method": false, "net_moment_μB_per_formula_unit": 2.0, "magnetisation_T": 0.22, "site_moments_μB": {"Ru": 1.16, "O1": 0.06, "O2": 0.07, "O3": 0.06}, "list_of_orders": [{"order": "spins opposed in 1/4 of the Ru–Ru pairs at 5.06 Å and all at 5.82 Å", "energy_meV_per_magnetic_atom": -0.2}, {"order": "parallel spins", "energy_meV_per_magnetic_atom": 0}, {"order": "spins opposed in 3/4 of the Ru–Ru pairs at 5.06 Å and none at 5.82 Å", "energy_meV_per_magnetic_atom": 4.3}, {"order": "spins opposed in 3/4 of the Ru–Ru pairs at 5.06 Å and half at 5.82 Å", "energy_meV_per_magnetic_atom": 4.6}]}, "structure": {"cell": {"a": 5.071, "b": 8.764, "c": 5.059, "beta": 109.91}, "sites": [["Li", "2a", 0, 0, 0], ["Li", "2a", 0, 0.3255, 0], ["Li", "2a", 0, 0.6625, 0], ["Li", "2b", 0, 0.1628, 0.5], ["Ge", "2b", 0, 0.4955, 0.5], ["Ru", "2b", 0, 0.8297, 0.5], ["O", "4c", 0.2191, 0.6553, 0.7291], ["O", "4c", 0.2344, 0.4876, 0.276], ["O", "4c", 0.2447, 0.3447, 0.727]], "relaxed_in": "r²SCAN", "starting_structure": "a calculated one from the Open Quantum Materials Database"}, "ground_state": {"method": "r²SCAN", "program": "dft", "energy_above_hull_meV_per_atom": 12}, "notes_on_the_results": {"notes": ["By their coarse meshes of k-points, the list's energies can be several meV off.", "The magnetic order is undecided, since the lowest states are too close to rank with confidence. One of them has opposed spins and no net moment, and the values are for another.", "No state is clearly lower than this one, of those found from eight collinear starts. The list's distances and energies, per Ru, are from rougher runs with fewer k-points, on the structure relaxed from parallel spins. With the full k-points, and relaxed only where that promised a gain, the best other state lies 0.2 meV per Ru lower. That is so slight that parallel spins are shown by convention. The gap depends on the order: in r²SCAN and on the same k-points, another state, with opposed spins and no net moment, has a gap that is 0.10 eV wider. The list leaves out further states, from +5.0 up.", "Without a U, the gap in r²SCAN of a compound with moments on an open d shell can be several times too narrow.", "The ground state leaves out spin–orbit coupling, which is strong on Ru, and can change or remove the moments, and with them the order and any gap."]}}